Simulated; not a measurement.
{"formula": "Y2Ni3Si2", "space_group": "C2/m", "property": "relaxed structure and formation energy", "method": {"name": "r²SCAN", "program": "dft", "known_error": "On alloys and other crystals with few anions or none in our tests, it missed measured formation enthalpies by 0.05 eV per atom and volumes by 1.5% on average. Its competing phases and elements may have used any of our builds. Put on one zero, their energies agreed within 0.13 meV per atom in nine of ten, but about one magnetic run in fifty ended in another state."}, "notes": ["A learned potential took the relaxation's first steps, and DFT finished it. No distortion of lower symmetry was looked for, except any that an order of spins or orbitals brings, so the crystal may be unstable against one.", "The hull is built from a list of measured and predicted phases of these elements, in the same method. Most of those were relaxed by a learned potential and then loosely by DFT, which in a few left the potential's cell as it was.", "In our tests the cohesive energies of 22 transition metals missed by 0.4 eV per atom on average, and a compound carries its elements' errors in proportion.", "The states at the Fermi level are averaged over about 0.1 eV.", "A label such as Ni1 counts that element's sites, in the structure's order.", "The formation energy is relative to hcp Y (ferromagnetic in r²SCAN, unlike the real metal; the moments lower that metal by about 40 meV per Y atom), ferromagnetic fcc Ni and diamond Si."], "structure": {"cell": {"a": 10.281, "b": 3.697, "c": 6.675, "beta": 117.51}, "sites": [["Y", "4i", 0.3677, 0, 0.2415], ["Ni", "2a", 0, 0, 0], ["Ni", "4i", 0.1451, 0, 0.4252], ["Si", "4i", 0.3569, 0, 0.7806]], "relaxed_in": "r²SCAN", "before_relaxation": {"source": "a calculated one from the Alexandria database", "space_group": "C2/m", "cell": {"a": 10.28, "b": 3.722, "c": 6.721, "beta": 117.27}, "sites": [["Y", "4i", 0.3668, 0, 0.2395], ["Ni", "2a", 0, 0, 0], ["Ni", "4i", 0.1419, 0, 0.4264], ["Si", "4i", 0.3564, 0, 0.7806]]}}, "values": {"formation_energy_eV_per_atom": -0.702, "energy_above_hull_meV_per_atom": 65, "cohesive_energy_eV_per_atom": 5.21, "band_gap_eV": 0.0, "states_at_fermi_level_per_eV_per_atom": 0.65, "unenhanced_sommerfeld_coefficient_mJ_per_K2_per_mol_of_atoms": 1.54, "density_g_per_cm3": 6.05, "volume_Å3_per_atom": 16.07, "magnetic_order": "none", "dimensions_of_bonding": 3, "is_polar": false, "nearest_neighbours_Å": {"Ni–Si": 2.3, "Y–Si": 2.9}, "neighbours": {"Y": "4 Si (1 at 2.90, 2 at 2.91 and 1 at 3.03 Å), 8 Ni at 2.94 to 3.36 Å and 5 Y (1 at 3.26, 2 at 3.53 and 2 at 3.70 Å) [1 more Si at 3.65 Å]", "Ni1": "4 Si at 2.39 Å, 2 Ni at 2.52 Å and 6 Y (4 at 3.14 and 2 at 3.36 Å)", "Ni2": "3 Si (2 at 2.30 and 1 at 2.37 Å), 3 Ni (1 at 2.52 and 2 at 2.66 Å) and 5 Y (2 at 2.94, 1 at 3.05 and 2 at 3.13 Å)", "Si": "5 Ni (2 at 2.30, 1 at 2.37 and 2 at 2.39 Å) and 4 Y (1 at 2.90, 2 at 2.91 and 1 at 3.03 Å)"}, "shortest_distances_of_other_pairs_Å": {"Si–Si": 3.05}, "lowest_mixture_of_other_formulas": [{"formula": "YNiSi", "space_group": "I4_1md", "share_of_atoms": 0.714, "formation_energy_eV_per_atom": -0.839, "structure_is_by_analogy": true}, {"formula": "YNi4Si", "space_group": "Cmmm", "share_of_atoms": 0.286, "formation_energy_eV_per_atom": -0.588, "structure_is_from": "the Materials Project"}], "energy_above_that_mixture_meV_per_atom": 65}, "notes_on_the_results": {"notes": ["Another structure of this formula, one built by analogy with a form of La₂Ni₃Si₂, in space group P2_1/c, lies 20 meV per atom below the crystal. That structure has a formation energy of −0.722 eV per atom and 16.8 Å³ per atom, and is listed with 28 atoms in its primitive cell. On its own mesh of k-points, that structure's gap is zero in r²SCAN.", "No lower state came from starting with parallel or opposed spins."]}, "run_times": {"relaxation_and_ground_state": ["The learned potential PET-OMat, first guess at the structure, which DFT may not use (7 atoms): 7 s on 4 vCPUs (AMD EPYC).", "r²SCAN single point, 9 runs (7 atoms): from 7 s (288 k-points, light settings) to 24 s (288 k-points, spin-polarised, light settings) on 4 vCPUs (AMD EPYC), summing to 2.4 min.", "r²SCAN single point, 5 runs: from 10 s (7 atoms, 800 k-points) to 19 s (14 atoms, 144 k-points, spin-polarised, light settings) on 16 vCPUs (AMD EPYC), summing to 72 s.", "r²SCAN relaxation, 2 runs (7 atoms): 7 s (360 k-points, 6 steps) and 20 s (800 k-points, 5 steps) on 16 vCPUs (AMD EPYC).", "r²SCAN single point with band energies (7 atoms, 432 k-points, bands at 539 k-points): 12 s on 16 vCPUs (AMD EPYC).", "Together these used 40 vCPU-minutes."]}}